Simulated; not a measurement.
{"material": "amorphous Hf₆₀La₂₂Sc₁₈ oxide", "family": "amorphous high-κ oxides", "design": {"base": "Hf", "second": "La", "second_percent": 22, "third": "Sc", "third_percent": 18, "fourth": null, "fourth_percent": 0, "nitrogen": 0}, "nominal_atomic_percent": {"Hf": 21.43, "La": 7.86, "O": 64.29, "Sc": 6.43}, "method": "The learned potential PET-MAD-S 1.6 cooled 6 melts of about 98 atoms (starting temperature 4300 to 4500 K) at 94 to 99 K/ps, with its pressure corrected to DFT's, to 45% of their starting temperature, and then to 300 K in a few ps. r²SCAN+rVV10 then relaxed each glass's atoms and volume at 0 K. Springs kept the hot anions from pairing. So fast a quench leaves more disorder than a real glass has, and the composition may really crystallise or unmix. VASP then calculated the cells in r²SCAN+rVV10 at one k-point, without spin. A cell counts as relaxed if no force is over 0.15 eV/Å. A learned potential proposes how the ions follow a strain or a field, and directions in which it slides are pinned. That can leave one cell's modulus a fifth too high. The moduli are Voigt's averages, an upper bound. Neighbours are counted within 1.32 times the cation's usual distance to its three nearest anions, and their means are over the cations. The mean bond length averages each kind of bond's median. The formation energy is from the elements' crystals and molecules, whose runs had their own cutoff and k-meshes, with no correction. The electrons' responses are plain r²SCAN's. The spectrum is of independent electrons on a finer mesh, with the empty bands raised by HSE06's shift. Tauc's line is fitted where α is 30,000 to 200,000 per cm, and no gap is given where it ends well below the cells' lowest transitions. The index is at 633 nm, from ε∞ in a finite field, with that spectrum's dispersion.", "check_against_measurements": {"summary": "Against measurements on dense films and bulk glasses of oxides and oxynitrides, this method's mean error, and its root-mean-square error in a change, were: density 1% low and 5% (45 cases); Young's modulus 18% low and 21% (29 cases); index 1% high and 3% (34 cases); dielectric constant κ 3% low and 37% (76 cases); Tauc gap 13% low and 23% (31 cases, and 1 with no value). Over amorphous materials of all sorts, they were 1% high and 2% for 50 bond lengths, and 1% high and 13% for 53 coordination numbers. No formation energy or thermal conductivity was compared.", "properties": {"density": {"bar": "met", "least_change_taken_as_resolved": "12%"}, "Young's modulus": {"bar": "missed, with an error in a change of 21% (23% among films), against a bar of 11% and 64% for predicting no change", "least_change_taken_as_resolved": "26%"}, "refractive index": {"bar": "missed, with an error in a change of 4.1% among films, against a bar of 3.5% and 19% for predicting no change", "least_change_taken_as_resolved": "7%"}, "dielectric constant κ": {"bar": "missed, with an error in a change of 37% (45% among films), against a bar of 15% and 90% for predicting no change", "least_change_taken_as_resolved": "57%"}, "Tauc gap": {"bar": "missed, with an error in a change of 23%, against a bar of 9% and 39% for predicting no change", "least_change_taken_as_resolved": "26%"}, "mean bond length": {"bar": "missed, with an error in a change of 2.7% among films, against a bar of 2% and 22% for predicting no change", "least_change_taken_as_resolved": "4%"}, "mean coordination number": {"bar": "missed, with an error in a change of 13% (15% among films), against a bar of 10% and 69% for predicting no change", "least_change_taken_as_resolved": "17%"}}}, "density_g_per_cm3": {"mean": 7.802, "standard_error": 0.089, "cells": 5}, "youngs_modulus_gpa": {"mean": 121.158, "standard_error": 7.996, "cells": 5}, "refractive_index": {"mean": 2.076, "standard_error": 0.01, "cells": 3}, "static_dielectric_constant": {"mean": 20.678, "standard_error": 1.461, "cells": 3}, "tauc_gap_ev": {"mean": 5.54, "standard_error": 0.079, "cells": 3}, "mean_coordination": {"mean": 6.446, "standard_error": 0.11, "cells": 5}, "mean_bond_length_angstrom": {"mean": 2.205, "standard_error": 0.008, "cells": 5}, "formation_energy_ev_per_atom": {"mean": -3.773, "standard_error": 0.006, "cells": 5}, "reuss_lower_bound_on_youngs_modulus_gpa": 107.518, "neighbours": {"Hf": {"O": {"number": 6.248, "median_distance_angstrom": 2.094}}, "La": {"O": {"number": 7.553, "median_distance_angstrom": 2.521}}, "O": {"Hf": {"number": 2.083, "median_distance_angstrom": 2.094}, "La": {"number": 0.911, "median_distance_angstrom": 2.521}, "Sc": {"number": 0.587, "median_distance_angstrom": 2.106}}, "Sc": {"O": {"number": 5.781, "median_distance_angstrom": 2.106}}}, "spectrum": {"note": "Near and below the gap it includes the defect states that so fast a quench leaves.", "photon_energy_ev": [4.5, 5.0, 5.5, 6.0, 6.5, 7.0, 7.5, 8.0, 8.5], "epsilon_2": [0.0, 0.0, 0.023, 0.376, 1.527, 3.114, 4.418, 4.99, 5.19]}, "notes_on_the_results": {"remarks": ["Cell 1 gave no relaxation. The relaxation stalled.", "HSE06's highest filled and lowest empty levels at Γ, which may be a defect's, lie 5.23, 5.57, 5.47 eV apart in the cells. It puts the six levels on each side of the gap 1.16 eV further apart, on average, than r²SCAN does.", "Tauc's line is fitted to the cells' mean r²SCAN spectrum of independent electrons, raised by that much, where α is 30,000 to 200,000 cm⁻¹. α first reaches 10,000 cm⁻¹ at 5.70 eV and 100,000 cm⁻¹ at 6.25 eV.", "The cells' own indices are 2.084, 2.057, 2.086, and those cells' mean density is 7.831 g/cm³."]}, "run_times": ["melt and quench on the learned potential PET-MAD-S 1.6 (with VASP's single points, to correct its pressure), 6 runs (98 atoms): 9,657 to 18,863 s each on 4 vCPUs (AMD EPYC).", "r²SCAN+rVV10 relaxation in VASP, 6 runs (98 atoms): 569 to 5,859 s each on 16 vCPUs (AMD EPYC, Intel Xeon).", "r²SCAN response to a field in VASP, 3 runs (98 atoms): 1,635 to 3,005 s each on 16 vCPUs (AMD EPYC, Intel Xeon).", "r²SCAN+rVV10 force constants in VASP, 3 runs (98 atoms): 934 to 1,241 s each on 16 vCPUs (AMD EPYC).", "r²SCAN+rVV10 elastic constants in VASP, 5 runs (98 atoms): 1,159 to 2,411 s each on 16 vCPUs (AMD EPYC, Intel Xeon).", "HSE06 levels in VASP, 3 runs (98 atoms): 340 to 656 s each on 16 vCPUs (AMD EPYC).", "r²SCAN optical spectrum in VASP, 3 runs (98 atoms): 931 to 1,167 s each on 16 vCPUs (AMD EPYC)."]}